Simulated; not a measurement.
{"formula": "Nb2NiTe2Se4", "space_group": "C2/m", "property": "optical response and colour of a metal", "method": {"name": "r²SCAN+rVV10", "program": "dft", "known_error": "In our tests on 21 metals, its reflectance near 633 nm missed the measured one by 4 percentage points in the median, but by 19 to 28 in copper, TiN and AuAl₂, and in an earlier test by 38 in VN."}, "notes": ["The spectrum is that of independent particles, without local fields or spin–orbit coupling. The free electrons' damping isn't calculated, but taken as 0.1 eV. The transitions between bands are smeared by 0.1 eV, and their lifetimes, which would smooth peaks and dips, are left out.", "A reflectance is a flat surface's at normal incidence, and the colour is that of its mirror reflection in daylight. They and ε are means over polarisations. The film is free-standing and has that mean ε, and the sunlight is AM1.5G. The sphere is far smaller than the wavelength, and a value for a range is a mean over photon energy. The dip is the lowest clear local minimum from 390 to 750 nm, and its place is only rough.", "Local fields would change ε most for light polarised perpendicular to its layers.", "The lowest plasmon is taken as the first energy at which ε₁ rises through zero with an ε₂ under 2, or under 5 if that zero is sharp. The strongest peak of energy loss can lie far higher. Over 8 eV ε₁ often grazes zero, so the plasmon can be many eV wide, and another zero could have counted. Its energy hasn't been tested against measurement."], "structure": {"cell": {"a": 13.379, "b": 3.467, "c": 11.515, "beta": 125.9}, "sites": [["Ni", "2a", 0, 0, 0], ["Nb", "4i", 0.3128, 0, 0.7028], ["Te", "4i", 0.2307, 0, 0.1393], ["Se", "4i", 0.0095, 0, 0.2064], ["Se", "4i", 0.3471, 0, 0.488]], "relaxed_in": "r²SCAN+rVV10", "starting_structure": "a calculated one from the Open Quantum Materials Database"}, "values": {"unscreened_plasma_energy_of_free_electrons_eV": 1.95, "least_unscreened_plasma_energy_over_polarisations_eV": 0.61, "polarisation_of_plasmon_and_onset": "in the direction in which the crystal conducts best", "lowest_plasmon_eV": 19.34, "interband_onset_eV": null, "reflectance_percent": {"450 nm": 38, "550 nm": 35, "633 nm": 38, "650 nm": 38}, "permittivity_at_633_nm": {"ε1": 9.2, "ε2": 11}, "dip_in_reflectance": {"wavelength_nm": 520, "reflectance_percent": 33}, "interband_ε2": {"0.5 eV": 17, "0.75 eV": 6.5, "1 eV": 9.4, "1.25 eV": 9.8, "1.5 eV": 11, "2 eV": 11, "3 eV": 11, "5 eV": 8.9}, "colour_CIELAB": {"L*": 67, "a*": 5, "b*": -1, "C*": 6}, "sunlight_absorbed_by_an_opaque_piece_percent": 60, "daylight_through_a_10_nm_film_percent": 40, "width_of_hyperbolic_range_eV": 0.0, "absorption_of_a_small_sphere_in_water_um2_per_um3": {"400 to 700 nm": 11, "700 to 1350 nm": 4.4}, "mean_interband_ε2_from_800_to_2500_nm": 9.6}, "ground_state": {"method": "r²SCAN+rVV10", "program": "dft", "energy_above_hull_meV_per_atom": 121, "magnetic_order": "none"}, "notes_on_the_results": {"notes": ["The free electrons' plasma energy is 1.95 eV (3.1 along b, 1.2 nearly perpendicular to the ab plane and 0.6 at 5° from a). The plasmon is given for light polarised in the direction in which the crystal conducts best. That polarisation's ε₁ first rises through zero at 0.88 eV, but with an ε₂ of 11 that is too damped to count as a plasmon. The lowest zero that is sharp, or has little loss, is the plasmon at 19.34 eV.", "Up to 8 eV, the mean ε₂ of the transitions between bands has local peaks of 11 at 1.6 eV and 14 at 4.3 eV. For light polarised in the direction in which the crystal conducts best, the ε₂ of the transitions between bands is already over 1 at 0.3 eV, the lowest energy that is looked at, so no onset is given. A clear window, in which it stays under 1 just above the plasmon, is looked for only where the plasmon lies under 5 eV.", "At 633 nm, depending on the polarisation, the reflectance runs from 35 to 42%, a contrast of 7 points.", "Between 0.5 and 5 eV, a small sphere of it in water absorbs with its most prominent peak at 2.24 eV, where its cross-section for each volume is 13 μm² per μm³ and ε is 3.0 + 10i for the polarisation that absorbs most. By 5 eV that cross-section has risen further, to 55. The sphere's plasmon needs ε₁ near −3.5 and a small ε₂.", "From 4.26 eV to 8 eV, the highest that is looked at, ε₁ is negative for one polarisation and positive for another, and that is the widest of several such stretches. But to count as hyperbolic it has to be larger in size than ε₂ in both, and no such range is 0.05 eV wide. Within that stretch it comes nearest at 4.68 eV, where ε is −4.9 + 9.5i at 19° from c and 3.7 + 8.5i at 17° from a."]}, "run_times": {"this_property": ["r²SCAN+rVV10 single point with independent-particle optics (9 atoms, 300 k-points, 147 bands, k·p interpolation between the k-points): 77 s on 16 vCPUs (Intel Xeon)."]}}